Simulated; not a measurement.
{"formula": "Sr2CoWO6", "space_group": "P2_1/c", "property": "a calculation that gave no result", "of": {"calculation": "magnetocrystalline anisotropy", "settings": {"functional": "r2SCAN", "self-consistent": false}}, "method": {"name": "magnetocrystalline anisotropy, for the crystal as relaxed in r²SCAN+U (U = 2.3 eV on Co and 3 eV on W)", "program": "dft"}, "notes": ["The remaining notes are on the crystal's structure and ground state.", "In our tests on oxides, the gap in r²SCAN with a U missed measured ones by 0.5 eV on average, and was about as often too wide as too narrow.", "r²SCAN+U can choose the wrong magnetic order, or give one to a crystal that really has none."], "structure": {"cell": {"a": 5.621, "b": 5.612, "c": 9.708, "beta": 125.27}, "sites": [["Sr", "4e", 0.253, 0.0199, 0.7499], ["Co", "2a", 0, 0, 0], ["W", "2d", 0.5, 0, 0.5], ["O", "4e", 0.208, 0.0077, 0.2609], ["O", "4e", 0.2645, 0.7162, 0.0266], ["O", "4e", 0.3146, 0.2363, 0.0284]], "relaxed_in": "r²SCAN+U (U = 2.3 eV on Co and 3 eV on W)", "starting_structure": "a measured one from the Crystallography Open Database"}, "ground_state": {"method": "r²SCAN+U", "program": "dft", "energy_above_hull_meV_per_atom": 0, "magnetic_order": "antiferromagnetic"}, "notes_on_the_results": {"notes": ["The anisotropy is not settled, since the spins' response to spin–orbit coupling comes out unstable. An unstable response may be the method's fault, or the calculated collinear order may be no minimum."]}, "run_times": {"this_calculation": ["r²SCAN single point with force-theorem magnetic anisotropy, stopped by an error, 3 runs (40 atoms, 16 k-points, spin-polarised): 83 s to 2.7 min each on 16 vCPUs (AMD EPYC), summing to 5.5 min."]}}